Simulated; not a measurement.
{"formula": "NiV2Te4", "space_group": "C2/m", "property": "band gap", "method": {"name": "HSE06, without phonons or spin–orbit coupling", "program": "dft", "known_error": "In our tests HSE06 left no gap in two magnets that are measured to have one of about 1 eV or more."}, "notes": ["The calculation keeps the crystal's symmetry, so it could miss a gap that needs orbitals or charges to order, or atoms to pair.", "The remaining notes are on the crystal's structure and ground state.", "r²SCAN can give a metal moments that are too large, or that the real one lacks, and can choose the wrong order."], "caution": "The crystal's structure or ground state is in some doubt; see the notes after the results.", "values": {"band_gap_eV": 0.0}, "structure": {"cell": {"a": 13.9, "b": 3.936, "c": 6.697, "beta": 117.46}, "sites": [["Ni", "2a", 0, 0, 0], ["V", "4i", 0.2569, 0, 0.2994], ["Te", "4i", 0.108, 0, 0.444], ["Te", "4i", 0.3646, 0, 0.0226]], "relaxed_in": "r²SCAN", "starting_structure": "a calculated one from the Alexandria database"}, "ground_state": {"method": "r²SCAN", "program": "dft", "energy_above_hull_meV_per_atom": 52, "band_gap_eV": 0.0, "band_gap_with_spin_orbit_eV": 0.0, "magnetic_order": "antiferromagnetic", "kind_of_order_is_decided_in_this_method": false}, "notes_on_the_results": {"notes": ["The valence and conduction bands overlap, by at least 0.30 eV.", "The remaining notes are on the crystal's structure and ground state.", "The magnetic order is undecided, since the lowest states are too close to rank with confidence.", "In its magnetic order, a distortion shifts atoms by up to 0.03 Å, which is averaged out in the structure that is given."]}, "run_times": {"this_property": ["HSE06 single point with band energies (14 atoms, 48 k-points, bands at 3 k-points, spin-polarised): 2.6 min on 16 vCPUs (AMD EPYC).", "HSE06 single point with band energies (14 atoms, 48 k-points, bands at 3 k-points, spin-polarised): 90 s on 32 vCPUs (AMD EPYC).", "PBEsol+U single point, 7 runs (14 atoms, 8 k-points, spin-polarised): 11 to 25 s each on 4 vCPUs (AMD EPYC), summing to 1.7 min.", "PBEsol+U search for the lowest filling of the orbitals (14 atoms, 8 k-points, spin-polarised, light settings): 95 s on 4 vCPUs (AMD EPYC).", "Together these used 1.7 vCPU-hours."]}}